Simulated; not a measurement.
{"material": "amorphous Al₅₉Si₄₁ oxynitride with 27% N", "family": "amorphous high-κ oxides", "design": {"base": "Al", "second": "Si", "second_percent": 41, "third": null, "third_percent": 0, "fourth": null, "fourth_percent": 0, "nitrogen": 27}, "nominal_atomic_percent": {"Al": 23.58, "N": 16.21, "O": 43.83, "Si": 16.39}, "method": "One cell of this glass, which learned potentials quenched from the melt and DFT then relaxed. One cell's values scatter about the glass's. Springs kept the hot anions from pairing. So fast a quench leaves more disorder than a real glass has, and the composition may really crystallise or unmix. VASP then calculated the cells in r²SCAN+rVV10 at one k-point, without spin. A cell counts as relaxed if no force is over 0.15 eV/Å. A learned potential proposes how the ions follow a strain or a field, and directions in which it slides are pinned. That can leave one cell's modulus a fifth too high. The moduli are Voigt's averages, an upper bound. Neighbours are counted within 1.32 times the cation's usual distance to its three nearest anions, and their means are over the cations. The mean bond length averages each kind of bond's median. The formation energy is from the elements' crystals and molecules, whose runs had their own cutoff and k-meshes, with no correction. The electrons' responses are plain r²SCAN's. The spectrum is of independent electrons on a finer mesh, with the empty bands raised by HSE06's shift. Tauc's line is fitted where α is 30,000 to 200,000 per cm, and no gap is given where it ends well below the cells' lowest transitions. The index is at 633 nm, from ε∞ in a finite field, with that spectrum's dispersion.", "check_against_measurements": {"summary": "Against measurements on dense films and bulk glasses of oxides and oxynitrides, this method's mean error, and its root-mean-square error in a change, were: density 1% low and 5% (45 cases); Young's modulus 18% low and 21% (29 cases); index 1% high and 3% (34 cases); dielectric constant κ 3% low and 37% (76 cases); Tauc gap 13% low and 23% (31 cases, and 1 with no value). Over amorphous materials of all sorts, they were 1% high and 2% for 50 bond lengths, and 1% high and 13% for 53 coordination numbers. No formation energy or thermal conductivity was compared.", "properties": {"density": {"bar": "met", "least_change_taken_as_resolved": "12%"}, "Young's modulus": {"bar": "missed, with an error in a change of 21% (23% among films), against a bar of 11% and 64% for predicting no change", "least_change_taken_as_resolved": "26%"}, "refractive index": {"bar": "missed, with an error in a change of 4.1% among films, against a bar of 3.5% and 19% for predicting no change", "least_change_taken_as_resolved": "7%"}, "dielectric constant κ": {"bar": "missed, with an error in a change of 37% (45% among films), against a bar of 15% and 90% for predicting no change", "least_change_taken_as_resolved": "57%"}, "Tauc gap": {"bar": "missed, with an error in a change of 23%, against a bar of 9% and 39% for predicting no change", "least_change_taken_as_resolved": "26%"}, "mean bond length": {"bar": "missed, with an error in a change of 2.7% among films, against a bar of 2% and 22% for predicting no change", "least_change_taken_as_resolved": "4%"}, "mean coordination number": {"bar": "missed, with an error in a change of 13% (15% among films), against a bar of 10% and 69% for predicting no change", "least_change_taken_as_resolved": "17%"}}}, "atoms_in_the_cell": {"Al": 22, "N": 16, "O": 43, "Si": 17}, "density_g_per_cm3": 3.117, "youngs_modulus_gpa": 173.783, "mean_coordination": 4.436, "mean_bond_length_angstrom": 1.788, "formation_energy_ev_per_atom": -2.531, "bulk_modulus_gpa": 116.937, "shear_modulus_gpa": 69.385, "failures": [], "structure_from_the_learned_potential": {"cubic_cell_side_angstrom": 10.197, "positions_angstrom": {"Al": [[6.1, 2.023, 7.84], [4.371, 1.995, 1.792], [7.679, 5.674, 0.958], [1.529, 8.969, 0.372], [3.596, 2.517, 4.703], [1.834, 0.57, 2.852], [9.742, 5.171, 9.453], [1.008, 7.475, 7.798], [6.897, 0.32, 0.436], [3.231, 1.287, 9.52], [8.182, 2.729, 9.663], [4.375, 9.536, 1.313], [9.167, 5.175, 4.5], [9.136, 2.419, 6.756], [8.882, 1.514, 3.888], [6.366, 6.98, 8.249], [9.111, 7.947, 9.489], [7.014, 3.219, 5.321], [8.04, 3.302, 2.097], [5.573, 4.451, 9.835], [0.323, 6.44, 1.952], [7.559, 9.899, 7.565]], "N": [[1.422, 1.538, 8.997], [3.21, 9.577, 9.983], [5.591, 7.488, 4.019], [9.288, 6.544, 0.543], [3.416, 4.134, 5.624], [0.515, 8.924, 8.976], [8.205, 1.627, 0.97], [9.434, 3.285, 8.425], [5.665, 6.096, 6.617], [6.214, 4.053, 1.498], [3.172, 2.685, 0.645], [1.5, 4.489, 9.39], [0.023, 6.821, 4.026], [2.613, 7.087, 8.6], [1.321, 4.654, 1.994], [4.241, 4.631, 8.396]], "O": [[1.212, 3.29, 6.889], [7.961, 6.615, 5.183], [4.392, 1.336, 8.019], [8.645, 4.131, 0.474], [1.344, 7.757, 1.548], [0.782, 0.25, 1.351], [3.491, 5.368, 0.455], [1.241, 9.843, 4.158], [8.565, 4.918, 2.875], [9.84, 2.63, 2.844], [7.414, 2.447, 3.741], [1.027, 8.235, 6.13], [9.017, 0.109, 2.96], [6.778, 5.75, 9.46], [4.15, 5.459, 2.977], [8.556, 9.392, 0.421], [1.483, 5.942, 6.235], [2.077, 2.31, 3.584], [6.241, 4.786, 4.337], [3.571, 9.158, 7.258], [6.904, 0.676, 8.88], [3.528, 0.491, 2.434], [5.177, 7.975, 9.036], [5.218, 0.98, 0.643], [1.276, 0.295, 6.772], [2.807, 7.206, 4.312], [0.758, 4.275, 4.567], [7.446, 1.881, 6.563], [6.485, 6.717, 1.644], [9.827, 6.482, 8.231], [7.747, 8.207, 8.219], [4.688, 2.917, 3.325], [8.626, 3.936, 5.67], [6.013, 9.92, 6.63], [9.791, 1.358, 5.355], [5.638, 3.326, 6.483], [6.538, 3.144, 9.101], [3.977, 7.999, 2.038], [3.955, 1.013, 5.447], [8.034, 8.13, 3.133], [9.094, 9.125, 5.418], [9.205, 0.593, 7.781], [6.173, 9.334, 1.756]], "Si": [[2.996, 5.538, 9.076], [4.679, 4.645, 6.771], [8.87, 7.847, 4.438], [9.276, 0.321, 1.4], [6.527, 7.963, 2.593], [0.562, 0.27, 8.23], [0.927, 3.071, 8.519], [6.289, 6.355, 5.085], [0.98, 3.487, 3.125], [1.796, 4.394, 5.881], [3.68, 8.429, 8.728], [0.4, 9.973, 5.514], [4.055, 7.058, 3.292], [4.466, 0.196, 6.737], [2.369, 4.156, 0.755], [1.401, 7.113, 5.027], [5.376, 4.418, 2.903]]}}, "structure_relaxed_by_dft": {"cubic_cell_side_angstrom": 10.185, "positions_angstrom": {"Al": [[6.087, 2.016, 7.831], [4.353, 1.974, 1.802], [7.649, 5.661, 0.947], [1.521, 8.957, 0.377], [3.604, 2.516, 4.693], [1.829, 0.568, 2.854], [9.715, 5.163, 9.448], [1.01, 7.456, 7.79], [6.883, 0.316, 0.428], [3.231, 1.287, 9.507], [8.163, 2.731, 9.651], [4.37, 9.521, 1.305], [9.154, 5.168, 4.509], [9.122, 2.41, 6.751], [8.874, 1.507, 3.885], [6.365, 6.969, 8.233], [9.09, 7.932, 9.469], [7.002, 3.206, 5.316], [8.05, 3.305, 2.095], [5.542, 4.447, 9.832], [0.307, 6.423, 1.943], [7.552, 9.891, 7.542]], "N": [[1.418, 1.544, 9.001], [3.201, 9.566, 9.966], [5.59, 7.484, 4.011], [9.26, 6.538, 0.541], [3.416, 4.143, 5.594], [0.515, 8.911, 8.968], [8.19, 1.626, 0.967], [9.416, 3.282, 8.415], [5.663, 6.09, 6.613], [6.232, 4.077, 1.492], [3.166, 2.677, 0.656], [1.497, 4.492, 9.393], [0.027, 6.819, 4.028], [2.613, 7.075, 8.598], [1.328, 4.66, 2.003], [4.226, 4.607, 8.375]], "O": [[1.224, 3.304, 6.897], [7.954, 6.612, 5.181], [4.384, 1.324, 8.001], [8.642, 4.127, 0.474], [1.336, 7.741, 1.546], [0.778, 0.25, 1.353], [3.528, 5.336, 0.447], [1.24, 9.823, 4.154], [8.571, 4.912, 2.88], [9.825, 2.625, 2.837], [7.409, 2.444, 3.738], [1.025, 8.239, 6.134], [9.003, 0.102, 2.959], [6.762, 5.731, 9.435], [4.15, 5.455, 2.975], [8.536, 9.38, 0.413], [1.479, 5.944, 6.236], [2.077, 2.308, 3.577], [6.238, 4.785, 4.335], [3.57, 9.131, 7.241], [6.884, 0.663, 8.863], [3.519, 0.476, 2.435], [5.178, 7.962, 9.031], [5.201, 0.98, 0.637], [1.285, 0.312, 6.772], [2.812, 7.203, 4.319], [0.749, 4.269, 4.571], [7.434, 1.871, 6.561], [6.476, 6.729, 1.619], [9.816, 6.474, 8.227], [7.74, 8.197, 8.195], [4.691, 2.916, 3.309], [8.607, 3.931, 5.672], [6.01, 9.905, 6.6], [9.788, 1.365, 5.351], [5.628, 3.316, 6.468], [6.515, 3.134, 9.102], [3.973, 7.985, 2.02], [3.948, 1.001, 5.42], [8.033, 8.111, 3.122], [9.078, 9.119, 5.422], [9.195, 0.595, 7.764], [6.163, 9.333, 1.757]], "Si": [[2.997, 5.525, 9.061], [4.672, 4.641, 6.752], [8.866, 7.843, 4.432], [9.255, 0.319, 1.396], [6.522, 7.959, 2.589], [0.563, 0.272, 8.231], [0.92, 3.075, 8.52], [6.284, 6.353, 5.082], [0.977, 3.484, 3.125], [1.799, 4.396, 5.875], [3.679, 8.417, 8.722], [0.408, 9.963, 5.518], [4.053, 7.057, 3.286], [4.459, 0.184, 6.713], [2.372, 4.149, 0.765], [1.402, 7.116, 5.026], [5.381, 4.42, 2.897]]}}, "run_times": ["melt and quench on the learned potential PET-MAD-S 1.6 (with VASP's single points, to correct its pressure), 6 runs (98 to 100 atoms): 6,114 to 7,013 s each on 4 vCPUs (AMD EPYC).", "r²SCAN+rVV10 relaxation in VASP, 6 runs (98 to 100 atoms): 169 to 444 s each on 16 vCPUs (AMD EPYC, Intel Xeon).", "r²SCAN response to a field in VASP, 4 runs (100 atoms): 515 to 1,081 s each on 16 vCPUs (AMD EPYC, Intel Xeon).", "r²SCAN+rVV10 force constants in VASP, 4 runs (100 atoms): 372 to 564 s each on 16 vCPUs (AMD EPYC).", "r²SCAN+rVV10 elastic constants in VASP, 6 runs (98 to 100 atoms): 516 to 932 s each on 16 vCPUs (AMD EPYC, Intel Xeon).", "HSE06 levels in VASP, 4 runs (100 atoms): 73 to 157 s each on 16 vCPUs (AMD EPYC, Intel Xeon).", "r²SCAN optical spectrum in VASP, 4 runs (100 atoms): 465 to 658 s each on 16 vCPUs (AMD EPYC)."]}